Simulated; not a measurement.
{"formula": "Ca2P6O17", "space_group": "P2_1", "property": "relaxed structure and formation energy", "method": {"name": "r²SCAN", "program": "dft", "known_error": "On oxides and halides in our tests, it missed measured formation enthalpies by 0.07 eV per atom and volumes by 1% on average. Its competing phases and elements may have used any of our builds. Put on one zero, their energies agreed within 0.13 meV per atom in nine of ten, but about one magnetic run in fifty ended in another state."}, "notes": ["The hull is built from a list of measured and predicted phases of these elements, in the same method. Most of those were relaxed by a learned potential and then loosely by DFT, which in a few left the potential's cell as it was.", "A label such as Ca1 counts that element's sites, in the structure's order.", "The formation energy is relative to fcc Ca, black P (measured enthalpies usually start from red P or else from white P, which lies higher) and O₂ molecules.", "Our list of phases has no other structure of this formula, so none was compared.", "The relaxed crystal is itself among the listed phases, one from the Materials Project.", "The gap in r²SCAN is typically 20 to 30% too narrow, by our tests."], "values": {"formation_energy_eV_per_atom": -2.564, "energy_above_hull_meV_per_atom": 3, "cohesive_energy_eV_per_atom": 5.47, "band_gap_eV": 6.25, "gap_is_direct": false, "least_direct_gap_eV": 6.29, "density_g_per_cm3": 2.37, "volume_Å3_per_atom": 15.07, "magnetic_order": "none", "dimensions_of_bonding": 3, "is_polar": true, "nearest_neighbours_Å": {"P–O": 1.46, "Ca–O": 2.25}, "neighbours": {"Ca1 and Ca2": "6 O at 2.25 to 2.48 Å [CaO₆ octahedron, uneven bonds, angles 75 to 103°]", "P1, P2, P3, P4, P5 and P6": "4 O at 1.46 to 1.63 Å", "O1, O2, O3, O4, O9, O10, O13 and O14": "1 P at 1.46 to 1.48 Å and 1 Ca at 2.25 to 2.33 Å", "O5, O6, O11, O12, O16 and O17": "2 P at 1.56 to 1.63 Å (125 to 138° apart)", "O7 and O8": "1 P at 1.49 to 1.50 Å and 2 Ca at 2.41 to 2.48 Å", "O15": "2 P at 1.58 Å (162° apart)"}, "shortest_distances_of_other_pairs_Å": {"Ca–Ca": 3.84}, "lowest_mixture_of_other_formulas": [{"formula": "CaP4O11", "space_group": "P2_1/c", "share_of_atoms": 0.64, "formation_energy_eV_per_atom": -2.48, "structure_is_from": "the Materials Project"}, {"formula": "CaP2O6", "space_group": "Cc", "share_of_atoms": 0.36, "formation_energy_eV_per_atom": -2.721}], "energy_above_that_mixture_meV_per_atom": 3}, "structure": {"cell": {"a": 5.774, "b": 18.264, "c": 7.661, "beta": 111.13}, "sites": [["Ca", "2a", 0.0931, 0, 0.1097], ["Ca", "2a", 0.0951, 0.6457, 0.6044], ["P", "2a", 0.2741, 0.4062, 0.3307], ["P", "2a", 0.2811, 0.2407, 0.8286], ["P", "2a", 0.3115, 0.394, 0.7265], ["P", "2a", 0.3165, 0.2518, 0.2244], ["P", "2a", 0.4742, 0.0436, 0.5629], ["P", "2a", 0.4918, 0.603, 0.0466], ["O", "2a", 0.069, 0.4384, 0.1757], ["O", "2a", 0.0736, 0.2116, 0.6703], ["O", "2a", 0.1013, 0.4097, 0.7867], ["O", "2a", 0.1106, 0.2314, 0.2851], ["O", "2a", 0.1962, 0.3855, 0.5001], ["O", "2a", 0.2023, 0.2598, 0.9981], ["O", "2a", 0.2263, 0.0587, 0.4152], ["O", "2a", 0.2363, 0.585, 0.9145], ["O", "2a", 0.2907, 0.0897, 1.0075], ["O", "2a", 0.2962, 0.5708, 0.4575], ["O", "2a", 0.3942, 0.3365, 0.281], ["O", "2a", 0.4081, 0.3109, 0.7859], ["O", "2a", 0.4479, 0.7111, 0.7187], ["O", "2a", 0.465, 0.9405, 0.2174], ["O", "2a", 0.4556, 0.0651, 0.7575], ["O", "2a", 0.4854, 0.6889, 0.0998], ["O", "2a", 0.4878, 0.9554, 0.5898]], "relaxed_in": "r²SCAN", "before_relaxation": {"source": "a calculated one from the Materials Project", "space_group": "P2_1", "cell": {"a": 5.758, "b": 18.262, "c": 7.655, "beta": 111.23}, "sites": [["Ca", "2a", 0.0916, 0, 0.1074], ["Ca", "2a", 0.0934, 0.6451, 0.6051], ["P", "2a", 0.2771, 0.4051, 0.3308], ["P", "2a", 0.2799, 0.2408, 0.8294], ["P", "2a", 0.3127, 0.3939, 0.7263], ["P", "2a", 0.315, 0.2515, 0.2251], ["P", "2a", 0.4786, 0.0426, 0.5589], ["P", "2a", 0.4895, 0.6032, 0.0506], ["O", "2a", 0.0709, 0.4363, 0.1748], ["O", "2a", 0.0722, 0.2113, 0.6718], ["O", "2a", 0.1022, 0.4103, 0.7853], ["O", "2a", 0.1068, 0.2325, 0.2843], ["O", "2a", 0.2, 0.3854, 0.5004], ["O", "2a", 0.2028, 0.26, 0.9992], ["O", "2a", 0.2295, 0.0586, 0.4138], ["O", "2a", 0.2358, 0.5855, 0.9146], ["O", "2a", 0.2881, 0.0875, 0.9954], ["O", "2a", 0.2917, 0.566, 0.4678], ["O", "2a", 0.3985, 0.3353, 0.2838], ["O", "2a", 0.4055, 0.3108, 0.7859], ["O", "2a", 0.4531, 0.7089, 0.7176], ["O", "2a", 0.4617, 0.9394, 0.2167], ["O", "2a", 0.4735, 0.0685, 0.7534], ["O", "2a", 0.4857, 0.6895, 0.0981], ["O", "2a", 0.4859, 0.955, 0.5924]]}}, "notes_on_the_results": {"notes": ["DFT reaches this structure both by itself and after a learned potential has taken the relaxation's first steps. No distortion of lower symmetry was looked for, except any that an order of spins or orbitals brings, so the crystal may be unstable against one.", "Through its 6 O, each Ca shares an edge with 1 Ca, and corners with 6 P. Through their 4 O, P1 and P2 each share corners with 1 Ca and 3 P (P–O–P 125 to 138°). Through their 4 O, P3 and P4 each share corners with 2 Ca and 2 P (P–O–P 133 to 138°). Through their 4 O, P5 and P6 each share corners with 3 Ca and 2 P (P–O–P 125 to 162°).", "No moments survive from a start with parallel spins.", "The band gap is indirect, from the zone-boundary point k = (0, 0, 0.5) to Γ. The least direct gap lies at Γ. Here k is in the reciprocal axes of the conventional cell."]}, "run_times": {"relaxation_and_ground_state": ["The learned potential PET-MAD, first guess at the structure, which DFT may not use (50 atoms): 29 s on 4 vCPUs (AMD EPYC).", "r²SCAN single point, 3 runs (50 atoms): from 27 s (12 k-points, spin-polarised) to 42 s (60 k-points) on 16 vCPUs (AMD EPYC), summing to 96 s.", "r²SCAN relaxation, 2 runs (50 atoms, 7 steps): 28 s (10 k-points) and 31 s (12 k-points) on 16 vCPUs (AMD EPYC).", "r²SCAN single point with band energies, 2 runs (50 atoms, 12 k-points): 35 s (bands at 20 k-points) and 76 s (bands at 52 k-points) on 16 vCPUs (AMD EPYC).", "Together these used 73 vCPU-minutes."]}}